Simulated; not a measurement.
{"formula": "C8H2Mn2O6", "space_group": "R-3", "property": "electric field gradients and quadrupole couplings", "method": {"name": "r²SCAN+rVV10", "program": "dft", "known_error": "In our tests on 74 crystals, none a known magnet or with a U, 83 quadrupole couplings lay typically 10% from the measured ones, but small ones can be far off, and in four salts with nearly degenerate d orbitals Fe's Mössbauer splittings were mostly 1.6 to 3 times too large."}, "notes": ["The gradients are for atoms at rest. Vzz is the tensor's principal value of largest size. A coupling is the size of eQVzz/h, for the isotope's tabulated quadrupole moment Q (Stone, IAEA, INDC(NDS)-0833, 2021). A site's number counts its element's sites in the structure's order.", "The gradients are those of the magnetic state, whose order, uneven filling of the orbitals or slight distortion can give a site a gradient or an asymmetry that the structure's symmetry forbids. Where it makes a site's atoms differ, the largest is given. An NQR line leaves out the hyperfine field of that order, which would split it.", "Our tests had no ²H. Where water or a CH₃, NH₃ or NH₄ group turns, a measured coupling is an average, and can be far smaller.", "The remaining notes are on the crystal's structure and ground state.", "Without a U, the gap in r²SCAN+rVV10 of a compound with moments on an open d shell can be several times too narrow.", "r²SCAN+rVV10 can choose the wrong magnetic order, or give one to a crystal that really has none."], "caution": "Some of these results are doubtful; see the notes after them.", "values": {"sites": {"Mn": {"Vzz_1e21_V_per_m2": 8.29, "asymmetry": 0.25, "Vzz_axis": "at 89° to its shortest bond (to O)", "isotope": "55Mn", "quadrupole_coupling_size_MHz": 66.1, "highest_NQR_line_MHz": 19.6}, "H": {"Vzz_1e21_V_per_m2": 2.87, "asymmetry": 0.06, "isotope": "2H", "quadrupole_coupling_size_MHz": 0.198, "highest_NQR_line_MHz": 0.151}, "C1": {"Vzz_1e21_V_per_m2": 1.57, "asymmetry": 0.85}, "C2": {"Vzz_1e21_V_per_m2": -3.01, "asymmetry": 0.08}, "C3": {"Vzz_1e21_V_per_m2": 3.53, "asymmetry": 0.65}, "C4": {"Vzz_1e21_V_per_m2": 2.59, "asymmetry": 0.08}, "O1": {"Vzz_1e21_V_per_m2": -11.7, "asymmetry": 0.96, "isotope": "17O", "quadrupole_coupling_size_MHz": 7.23, "highest_NQR_line_MHz": 1.92}, "O2": {"Vzz_1e21_V_per_m2": 14.7, "asymmetry": 0.7, "isotope": "17O", "quadrupole_coupling_size_MHz": 9.07, "highest_NQR_line_MHz": 2.52}, "O3": {"Vzz_1e21_V_per_m2": -12.1, "asymmetry": 0.76, "isotope": "17O", "quadrupole_coupling_size_MHz": 7.46, "highest_NQR_line_MHz": 2.05}}}, "structure": {"cell": {"a": 26.201, "c": 7.004}, "sites": [["Mn", "18f", 0.0276, 0.3822, 0.3642], ["H", "18f", 0.0287, 0.5254, 0.6638], ["C", "18f", 0.0067, 0.4605, 0.8815], ["C", "18f", 0.0099, 0.5548, 0.9243], ["C", "18f", 0.016, 0.4222, 0.748], ["C", "18f", 0.016, 0.5144, 0.8118], ["O", "18f", 0.0082, 0.3728, 0.8105], ["O", "18f", 0.0203, 0.6057, 0.8445], ["O", "18f", 0.0312, 0.4383, 0.5779]], "relaxed_in": "r²SCAN+rVV10", "starting_structure": "a measured one from the Crystallography Open Database"}, "ground_state": {"method": "r²SCAN+rVV10", "program": "dft", "energy_above_hull_meV_per_atom": 270, "magnetic_order": "antiferromagnetic"}, "notes_on_the_results": {"notes": ["By Löwdin's projections, Mn's d orbitals hold 5.24 electrons, and dxy + dx²−y² − (dxz + dyz)/2 − dz² is +0.07, with z along the axis of Vzz. These counts move charge from anions to cations, so they compare only between sites with like neighbours, and to about 0.03 electron. A positive imbalance makes Vzz more positive, but uneven p orbitals, which aren't counted, often outweigh it.", "Where the asymmetry is near 1, Vzz's sign and axis say little."]}, "run_times": {"this_property": ["r²SCAN+rVV10 single point with electric field gradients (108 atoms, 3×3×3 k-mesh, spin-polarised): 3.1 min on 16 vCPUs (AMD EPYC).", "r²SCAN+rVV10 single point (108 atoms, 3×3×3 k-mesh, spin-polarised): 5.0 min on 16 vCPUs (AMD EPYC).", "Together these used 2.1 vCPU-hours."]}}